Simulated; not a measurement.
{"reaction": "RuF → Ru + F", "what": "Loss of F from ruthenium monofluoride as a radical, in the gas", "about": "Each species is calculated as one uncharged molecule in vacuum, in its lowest form found, whatever its form in a real solid, liquid or vapour. Molecules are chosen to fill series, and some have never been made.", "series": ["Loss of F from MF as a radical, in the gas", "Loss of X from RuX as a radical, in the gas", "Loss of F from RuFₙ as a radical, in the gas"], "method": {"program": "The DFT code, in Gaussian basis sets, with all electrons and scalar relativity (X2C).", "structures": "Shapes, conformers and spins were searched with the learned potential OrbMol-v2. The lowest few of each spin were then relaxed in PBE0-D3(BJ), which also gave the harmonic vibrations. That used x2c-TZVPPall on C and H, and the energies' basis on other atoms.", "energies": "Single points on those structures, each with a search for lower electronic states, in x2c-TZVPPall (quadruple zeta from K on) with added diffuse functions, and with no counterpoise correction. Open shells are unrestricted, and so is a singlet where that lowers it. Each species has the spin that is lowest in ωB97M-V, which is the main method. ωB97M(2) is a double hybrid. Its second-order term can fail badly for a partly filled d shell, above all in the first row.", "CCSD(T)": "On restricted Hartree–Fock orbitals, in x2c-TZVPPall, plus MP2's change on going to x2c-QZVPPall with added diffuse functions. Hf to Hg instead have cc-pwCVTZ-PP and cc-pwCVQZ-PP, with core potentials. The valence is correlated, with any shells just under it, and the rest is frozen. It isn't extrapolated to a complete basis.", "thermal_terms": "An ideal gas at 1 bar, of rigid rotors with PBE0-D3(BJ)'s unscaled harmonic vibrations. The entropy of modes under about 100 cm⁻¹ is damped by Grimme's formula. Only one conformer counts, so entropies and free energies of floppy molecules are rough. All the methods share these terms, and the spin–orbit shift.", "charges_and_bond_orders": "Intrinsic charges and spin populations come from the DFT code's own form of intrinsic atomic orbitals, and bond orders are Wiberg–Mayer indices in similar orbitals.", "spin_orbit_coupling": "Only degenerate radicals' first-order lowering is counted, from their PBE0 orbitals, or for a free atom from the DFT code's built-in PBE atom."}, "check_against_measurements": "This reaction counts as unchecked, as the check had too few cases like it. On 30 measured transition metals' bond enthalpies (nearly all to F, Cl or methyl, and none of them to Zr or Hf), ωB97M-V is off by a mean of 18 kJ/mol (4.8%), and passes the marks that were set beforehand.", "check_of_the_search": "Of 139 random reactions that were searched again, with 2.5 times the effort and other random starts, 0 of 263 species and 2 of 32 saddles came out over 4 kJ/mol lower. The largest fall in a barrier was 41 kJ/mol (13%). The reaction enthalpies moved by a mean of 0.1 kJ/mol (0.04%). That leaves out 1 whose repeat hadn't ended.", "doubts": ["RuF has a degenerate ground state, whose spin–orbit lowering (about 17 kJ/mol to first order) is treated only roughly, and may be missed in part or wholly. Every method shares that error.", "Ru has a degenerate ground state, whose spin–orbit lowering (about 17 kJ/mol to first order) is treated only roughly, and may be missed in part or wholly. Every method shares that error.", "Some of these results are doubtful; see the notes after them."], "products_less_reactants": {"enthalpy_at_298_K_kJ_per_mol": {"ωB97M-V": 428.2, "PBE0-D3(BJ)": 393.7, "r²SCAN-D4": 411.4, "ωB97M(2)": 406.7, "CCSD(T)": 394.9}, "agreement": "The 5 values agree on its sign. They span 34 kJ/mol, or 8% of ωB97M-V's.", "its_parts_kJ_per_mol": {"ωB97M-V electronic energy": 429.9, "spin–orbit shift": -1.9, "PBE0-D3(BJ) zero-point energy": -3.3, "heating to 298 K": 3.4}, "PBE0-D3(BJ)_entropy_at_298_K_J_per_mol_K": 105, "ωB97M-V_Gibbs_energy_at_1_bar_kJ_per_mol": {"298 K": 397, "500 K": 375, "700 K": 353}, "D3(BJ)_dispersion's_part_of_PBE0's_value_kJ_per_mol": 1.3}, "the_broken_bond_in_PBE0-D3(BJ)": {"ligand": "F", "distances_Å": {"Ru–F": 1.903}, "bond_order": 0.7, "relaxed_force_constant_N_per_m": 284, "ligand's_intrinsic_charge_e": -0.62, "ligand's_Bader_charge_e": -0.67, "electronic_energy_to_part_the_unrelaxed_fragments_kJ_per_mol": 395, "their_relaxation_afterwards_kJ_per_mol": {"the rest": 0, "the ligand": 0}}, "ceilings_on_the_rate": {"method": "A rough ceiling, as no path was searched: the equilibrium constant, times the rate at which the two products would rejoin if every collision of hard spheres 5 Å across did so, and at most kT/h. A barrier to rejoining, a change of spin or the need to line up makes the real rate lower, perhaps by powers of ten. It's the forward rate alone, in the high-pressure limit, so a small molecule at a reactor's pressure can be far slower, and a surface far faster. The rates aren't checked against measurements, and an error of 10 kJ/mol changes one 8-fold at 300 °C. The methods share their entropies, whose error can be tenfold too, and isn't in the spread.", "200 °C": {"log10_of_the_rate_per_s": {"ωB97M-V": -31.8, "PBE0-D3(BJ)": -28.0, "r²SCAN-D4": -29.9, "ωB97M(2)": -29.4, "CCSD(T)": -28.1}, "spread_across_methods_in_powers_of_ten": 3.8, "in_ωB97M-V": {"set_by": "the products' parting", "ΔH_kJ_per_mol": 429, "log10_of_the_prefactor_of_exp(−ΔH/RT)_per_s": 15.6}}, "300 °C": {"log10_of_the_rate_per_s": {"ωB97M-V": -23.5, "PBE0-D3(BJ)": -20.4, "r²SCAN-D4": -22.0, "ωB97M(2)": -21.6, "CCSD(T)": -20.5}, "spread_across_methods_in_powers_of_ten": 3.1, "in_ωB97M-V": {"set_by": "the products' parting", "ΔH_kJ_per_mol": 430, "log10_of_the_prefactor_of_exp(−ΔH/RT)_per_s": 15.6}}, "400 °C": {"log10_of_the_rate_per_s": {"ωB97M-V": -17.7, "PBE0-D3(BJ)": -15.1, "r²SCAN-D4": -16.4, "ωB97M(2)": -16.1, "CCSD(T)": -15.2}, "spread_across_methods_in_powers_of_ten": 2.7, "in_ωB97M-V": {"set_by": "the products' parting", "ΔH_kJ_per_mol": 430, "log10_of_the_prefactor_of_exp(−ΔH/RT)_per_s": 15.7}}}, "species": [{"species": "RuF", "name": "ruthenium monofluoride", "formula": "FRu", "spin": "quartet", "⟨S²⟩_in_ωB97M-V": 3.756, "spins_tried": ["doublet", "quartet", "sextet"], "electronic_energies_of_other_low_spins_over_this_one_kJ_per_mol": {"sextet": {"ωB97M-V": 54.6, "PBE0-D3(BJ)": 28.4, "r²SCAN-D4": 16.1, "ωB97M(2)": 25.6}, "broken-symmetry doublet (a mixture of spins, with ⟨S²⟩ = 1.69 in ωB97M-V)": {"ωB97M-V": 57.1, "PBE0-D3(BJ)": 59.4, "r²SCAN-D4": 55.8, "ωB97M(2)": 59.9}}, "starts_relaxed": {"by the learned potential": 30, "by DFT, until clearly higher": 3}, "in_PBE0-D3(BJ)": {"bonds_to_the_centre": [{"ligand": "F", "count": 1, "distances_Å": {"Ru–F": 1.903}, "bond_order": 0.7, "relaxed_force_constant_N_per_m": 284, "ligand's_intrinsic_charge_e": -0.62}], "centre's_charge_e": {"intrinsic": 0.62, "Bader": 0.67}, "centre's_intrinsic_spin_population": 2.91, "dipole_moment_D": 4.41, "highest_filled_level_eV": -5.81, "orbital_gap_eV": 3.05, "zero_point_energy_kJ_per_mol": 3.3, "entropy_at_298_K_J_per_mol_K": 240, "strongest_harmonic_infrared_bands_[cm⁻¹,km/mol]": [[549, 111]], "atoms_Å": "Ru 0.000 0.000 0.000; F 0.128 0.550 1.817"}}, {"species": "Ru", "name": "ruthenium atom", "formula": "Ru", "spin": "quintet", "⟨S²⟩_in_ωB97M-V": 6.004, "spins_tried": ["singlet", "triplet", "quintet"], "electronic_energies_of_other_low_spins_over_this_one_kJ_per_mol": {"broken-symmetry triplet (a mixture of spins, with ⟨S²⟩ = 3.00 in ωB97M-V)": {"ωB97M-V": 35.9, "PBE0-D3(BJ)": 72.1, "r²SCAN-D4": 78.3, "ωB97M(2)": 54.0}}, "in_PBE0-D3(BJ)": {"centre's_intrinsic_spin_population": 4.0, "dipole_moment_D": 0.0, "highest_filled_level_eV": -5.27, "orbital_gap_eV": 3.02, "zero_point_energy_kJ_per_mol": 0.0, "entropy_at_298_K_J_per_mol_K": 186, "atoms_Å": "Ru 0.000 0.000 0.000"}}, {"species": "F", "name": "fluorine atom", "formula": "F", "smiles": "[F]", "spin": "doublet", "⟨S²⟩_in_ωB97M-V": 0.752}], "notes_on_the_results": {"doubts": ["ωB97M-V's reaction energy is 33 kJ/mol above CCSD(T)'s 397 (both electronic), so the main value is unsure."]}, "run_times": ["search over shapes, conformers and spins, with the learned potential OrbMol-v2 (2 atoms): 9 s on 4 vCPUs (AMD EPYC).", "PBE0-D3(BJ) relaxations and vibrations, in the DFT code, 3 runs (1 to 2 atoms): 4 to 181 s each on 4 vCPUs (AMD EPYC).", "single points in four functionals, with PBE0's charges and bond orders, in the DFT code, 6 runs (1 to 2 atoms): 3 to 95 s each on 4 vCPUs (AMD EPYC).", "PBE0 single points without and with spin–orbit coupling, in the DFT code, 3 runs (1 to 2 atoms): 3 to 20 s each on 4 vCPUs (AMD EPYC).", "CCSD(T) in a triple-zeta basis, and MP2 in a quadruple-zeta one, in the DFT code, 3 runs (1 to 2 atoms): 4 to 66 s each on 4 vCPUs (AMD EPYC).", "PBE0-D3(BJ) single points of the two unrelaxed fragments, in the DFT code (1 atoms): 8 s on 4 vCPUs (AMD EPYC)."]}